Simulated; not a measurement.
{"series": "TiCpCl3* (Cp is cyclopentadienyl, C5H5), on the clean faces of conductors", "what_changes": "the face", "about": "These values are gathered from the members' own records, and the series may have further members that aren't given here. A pair of members is compared in the methods that have both. The methods disagree on it if two put it in opposite orders, each by more than any stated margin, and it's otherwise too close to tell if one is within that margin. Signs are counted likewise. A percentage is null where the mean size is within the margin. Agreement between methods doesn't show that they're right.", "quantities": [{"quantity": "the energy of TiCpCl3(g) → TiCpCl3*, in eV", "methods_and_checks": ["Plane-wave PAW DFT. rev-vdW-DF2 made the structures and vibrations, from starts that learned potentials proposed, and r²SCAN+rVV10, optB88-vdW and RPBE are single points on those structures. optB88-vdW is close kin to rev-vdW-DF2, so their agreement shows little, and RPBE has no dispersion, so it binds large fragments too weakly. A star marks what is adsorbed. Each fragment is alone in its cell on a clean face, where a film that grows is crowded and rough. Energies are electronic, with no zero-point energy unless they say so. Against 9 binding energies of H, O and small molecules on Ru, Rh and Ir, derived from measurements, the mean absolute error was 0.33 eV (29% of the mean size) in rev-vdW-DF2, 0.49 (43%) in r²SCAN+rVV10, 0.33 (29%) in optB88-vdW and 0.29 (25%) in RPBE. In rev-vdW-DF2, all of them were too strong. RPBE's error is mostly that of NH₃ and two alkanes, which it binds too weakly or not at all. In rev-vdW-DF2, 7 differences between them of over 0.2 eV (0.61 on average) were 25% off, and 100% had the right sign. So rev-vdW-DF2 missed our pass mark (0.2 eV and 25%, with differences under 50% off and 85% right in sign). Trends between faces are barely tested. No measured case had a halogen, a precursor or a large ligand, or was on Mo or a compound. In all 26 whole reactions that were checked against tabulated enthalpies (of metal halides, carbonyls and RuO₄), all four methods put the way from the gaseous precursor to the film too far uphill, by a mean 1.6 to 1.9 eV a molecule (47% to 57% of the mean size). Their spread doesn't show this error, and how it's shared among the steps is unknown."], "members": [{"member": "Al₃Ti(110)", "note": "It has a moment in r²SCAN+rVV10 that differs from rev-vdW-DF2's by over 2 μB, so that energy may include the slab's own magnetism.", "rev-vdW-DF2": -0.92, "r²SCAN+rVV10": -1.12, "optB88-vdW": -1.07, "RPBE": -0.1}, {"member": "C49-TiSi₂(021)", "rev-vdW-DF2": -0.49, "r²SCAN+rVV10": -0.74, "optB88-vdW": -0.54, "RPBE": 0.87}, {"member": "C54-TiSi₂(111)", "rev-vdW-DF2": -0.59, "r²SCAN+rVV10": -0.59, "optB88-vdW": -0.72, "RPBE": 0.36}, {"member": "C54-TiSi₂(131)", "note": "In DFT 1 of its 4 starts didn't stay whole, and the lowest of those became TiCpCl2* + Cl*, so this minimum may be a high and short-lived one, whose energy is no guide to how strongly the face binds it.", "rev-vdW-DF2": -2.83, "r²SCAN+rVV10": -2.91, "optB88-vdW": -2.86, "RPBE": -0.94}, {"member": "TiN(100)", "rev-vdW-DF2": -1.91, "r²SCAN+rVV10": -2.55, "optB88-vdW": -2.16, "RPBE": -0.79}, {"member": "TiSi(210)", "rev-vdW-DF2": -2.08, "r²SCAN+rVV10": -2.08, "optB88-vdW": -2.16, "RPBE": -0.28}, {"member": "Ti₅Si₃(0001)", "note": "It has no spin in r²SCAN+rVV10, which would make the slab a stronger magnet. Its energy includes rev-vdW-DF2's change with spin less the clean slab's, of -0.01 eV. It had the program's warning on its electronic state: unconfirmed state.", "rev-vdW-DF2": -2.57, "r²SCAN+rVV10": -2.69, "optB88-vdW": -2.6, "RPBE": -1.03}, {"member": "γ-TiAl(110)", "note": "It has a moment, but r²SCAN+rVV10 would make the whole slab a magnet. So that method ran without spin, and its energy includes rev-vdW-DF2's change with spin, of -0.10 eV. It has a moment in RPBE that differs from rev-vdW-DF2's by over 2 μB, so that energy may include the slab's own magnetism.", "rev-vdW-DF2": -0.93, "optB88-vdW": -1.08, "RPBE": -0.22}]}]}